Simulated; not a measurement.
{"formula": "CsRb3Se2", "space_group": "Pmc2_1", "property": "effective masses", "method": {"name": "r²SCAN+rVV10 without spin–orbit coupling or phonons, as the bare bands' conductivity masses, averaged over each edge's carriers at 300 K", "program": "The DFT code and BoltzTraP2 26.3.1", "known_error": "In our tests against HSE06 with spin–orbit coupling, r²SCAN's mean masses were 8% off for the electrons of 12 semiconductors and 13% off for the holes of nine, which were mostly too light."}, "notes": ["A carrier's mass is the harmonic mean over directions.", "The distance to the next band is the least at one k-point, among the states within 0.1 eV of the edge.", "The remaining notes are on the crystal's structure and ground state.", "The gap in r²SCAN+rVV10 is typically 20 to 30% too narrow, by our tests."], "structure": {"cell": {"a": 5.334, "b": 10.258, "c": 8.539}, "sites": [["Cs", "2a", 0, 0.0663, 0], ["Rb", "2a", 0, 0.3259, 0.375], ["Rb", "2b", 0.5, 0.1758, 0.6795], ["Rb", "2b", 0.5, 0.4289, 0.0497], ["Se", "2a", 0, 0.362, 0.7722], ["Se", "2b", 0.5, 0.1443, 0.2797]], "relaxed_in": "r²SCAN+rVV10", "starting_structure": "a calculated one from the Alexandria database"}, "values": {"electron_mass_mₑ": 0.29, "electron_masses_by_direction_mₑ": {"along c": 0.29, "along b": 0.29, "along a": 0.3}, "electron_density_of_states_mass_mₑ": 0.29, "effective_density_of_conduction_states_at_300_K_per_cm3": 3.9e+18, "conduction_bottom_at": "Γ", "distance_to_the_next_conduction_band_eV": 0.93, "hole_mass_mₑ": 2.8, "hole_masses_by_direction_mₑ": {"along a": 1.6, "along c": 3.9, "along b": 5.0}, "hole_density_of_states_mass_mₑ": 2.9, "effective_density_of_valence_states_at_300_K_per_cm3": 1.2e+20, "valence_top_at": "Γ", "distance_to_the_next_valence_band_eV": 0.02}, "ground_state": {"method": "r²SCAN+rVV10", "program": "dft", "energy_above_hull_meV_per_atom": 2, "magnetic_order": "none"}, "run_times": {"this_property": ["r²SCAN+rVV10 single point with band energies, 6 runs (12 atoms, 24 k-points): from 10 s (bands at 28 k-points) to 41 s (bands at 320 k-points) on 16 vCPUs (AMD EPYC), summing to 2.2 min.", "BoltzTraP2, band interpolation and Boltzmann transport (12 atoms, 11 bands, 388 irreducible k-points): 12 s on 4 vCPUs (AMD EPYC).", "Together these used 36 vCPU-minutes."]}}